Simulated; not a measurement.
{"formula": "Ag2Au", "space_group": "Cmcm", "property": "optical response and colour of a metal", "method": {"name": "r²SCAN", "program": "dft", "known_error": "In our tests on 21 metals, its reflectance near 633 nm missed the measured one by 4 percentage points in the median, but by 19 to 28 in copper, TiN and AuAl₂, and in an earlier test by 38 in VN."}, "notes": ["The spectrum is that of independent particles, without local fields or spin–orbit coupling. The free electrons' damping isn't calculated, but taken as 0.1 eV. The transitions between bands are smeared by 0.1 eV, and their lifetimes, which would smooth peaks and dips, are left out.", "A reflectance is a flat surface's at normal incidence, and the colour is that of its mirror reflection in daylight. They and ε are means over polarisations. The film is free-standing and has that mean ε, and the sunlight is AM1.5G. The sphere is far smaller than the wavelength, and a value for a range is a mean over photon energy. The dip is the lowest clear local minimum from 390 to 750 nm, and its place is only rough.", "r²SCAN puts the filled d bands of Ag and Au too high, so any transitions from them begin too low, in a true metal by some tenths of an eV.", "The lowest plasmon is taken as the first energy at which ε₁ rises through zero with an ε₂ under 2, or under 5 if that zero is sharp."], "structure": {"cell": {"a": 8.68, "b": 5.026, "c": 4.786}, "sites": [["Ag", "8g", 0.1663, 0.1661, 0.25], ["Au", "4c", 0, 0.6653, 0.25]], "relaxed_in": "r²SCAN", "starting_structure": "a calculated one from the Alexandria database"}, "values": {"unscreened_plasma_energy_of_free_electrons_eV": 8.02, "least_unscreened_plasma_energy_over_polarisations_eV": 7.93, "polarisation_of_plasmon_and_onset": "none, as they are those of the mean ε", "lowest_plasmon_eV": null, "interband_onset_eV": null, "reflectance_percent": {"450 nm": 53, "550 nm": 87, "633 nm": 89, "650 nm": 90}, "permittivity_at_633_nm": {"ε1": -16, "ε2": 4.0}, "dip_in_reflectance": {"wavelength_nm": 420, "reflectance_percent": 37}, "interband_ε2": {"0.5 eV": 103, "0.75 eV": 31, "1 eV": 12, "1.25 eV": 6.3, "1.5 eV": 4.4, "2 eV": 3.0, "3 eV": 5.0, "5 eV": 4.0}, "plasmonic_quality_−ε1/ε2_at_633_nm": 4.0, "colour_CIELAB": {"L*": 94, "a*": -8, "b*": 23, "C*": 25}, "sunlight_absorbed_by_an_opaque_piece_percent": 15, "daylight_through_a_10_nm_film_percent": 54, "width_of_hyperbolic_range_eV": 0.0, "absorption_of_a_small_sphere_in_water_um2_per_um3": {"400 to 700 nm": 39, "700 to 1350 nm": 1.1}, "mean_interband_ε2_from_800_to_2500_nm": 23}, "ground_state": {"method": "r²SCAN", "program": "dft", "energy_above_hull_meV_per_atom": 7, "magnetic_order": "none"}, "notes_on_the_results": {"notes": ["The free electrons' plasma energy is 8.02 eV (8.0 along a, 7.9 along b and 8.2 along c). The mean ε₁ first rises through zero at 6.33 eV, but with an ε₂ of 2.8 that is too damped to count as a plasmon. With such a loss a zero counts only if its width is under a fifth of its energy, and this one's width is more than that energy. The mean ε has no plasmon up to 24 eV.", "Up to 8 eV, the mean ε₂ of the transitions between bands has local peaks of 112 at 0.4 eV and 5.5 at 3.2 eV. It is already over 1 at 0.3 eV, the lowest energy that is looked at, so no onset is given.", "At 633 nm, depending on the polarisation, it reflects 87% along a, 89% along b and 92% along c, a contrast of 5 points.", "Between 0.5 and 5 eV, a small sphere of it in water absorbs with its most prominent peak at 2.69 eV, where its cross-section for each volume is 117 μm² per μm³ and ε is −2.9 + 2.3i for the polarisation that absorbs most. The sphere's plasmon needs ε₁ near −3.5 and a small ε₂.", "From 6.19 eV to 6.71 eV, ε₁ is negative for one polarisation and positive for another. But to count as hyperbolic it has to be larger in size than ε₂ in both, and no such range is 0.05 eV wide. Within that stretch it comes nearest at 6.42 eV, where ε is 0.17 + 2.7i along a, 0.18 + 2.7i along b and −0.17 + 2.7i along c.", "The remaining notes are on the crystal's structure and ground state.", "Another structure of this formula, one from Alexandria in space group Immm, lies 6 meV per atom below the crystal."]}, "run_times": {"this_property": ["r²SCAN single point with independent-particle optics (6 atoms, 588 k-points, 294-point k-mesh for the optics, 92 bands, k·p interpolation between the k-points): 40 s on 4 vCPUs (AMD EPYC)."]}}